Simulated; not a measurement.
{"formula": "VFe2Zn", "space_group": "P4/mmm", "property": "magnetic moments under pressure", "method": {"name": "r²SCAN, from cells of slightly less and more volume with the shape and atoms relaxed, at 0 K", "program": "dft", "known_error": "In our tests of r²SCAN on three strongly magnetic metals, the net moment's fall with pressure was within 12% of the measured one in two of them, but three times too small in YFe₂, and in 29 crystals whose d ln m/d ln V was 1 or more, another meta-GGA found no magnetic order in half, and typically differed by a factor of two in the rest."}, "notes": ["The remaining notes are on the crystal's structure and ground state.", "r²SCAN puts the magnetic metals Cr, Fe and Co too low in energy beside many of their compounds, so one that has been made can seem unstable, most of all where that element is among its competing phases.", "r²SCAN can give a metal moments that are too large, or that the real one lacks, and can choose the wrong order."], "structure": {"cell": {"a": 3.028, "c": 5.442}, "sites": [["V", "1a", 0, 0, 0], ["Fe", "2h", 0.5, 0.5, 0.2408], ["Zn", "1b", 0, 0, 0.5]], "relaxed_in": "r²SCAN", "starting_structure": "a calculated one from the Alexandria database"}, "values": {"log_moment_slope_with_log_volume": 1.45, "hydrostatic_bulk_modulus_GPa": 131}, "ground_state": {"method": "r²SCAN", "program": "dft", "energy_above_hull_meV_per_atom": 121, "magnetic_order": "antiferromagnetic"}, "notes_on_the_results": {"notes": ["With 2% less and more volume (steps of 0.02 in ln V), and the shape and atoms relaxed, in the same magnetic order, the pressure changes by +2.76 and −2.50 GPa, which is a bulk modulus of 131 GPa. Each 1% of volume changes a by 0.39% and c by 0.22%.", "The integral of the spin density's size, which is 1.70 μB per atom, changes by −2.99% when squeezed and by +2.79% when stretched, so d ln m/d ln V is 1.45."]}, "run_times": {"this_property": ["r²SCAN relaxation in a fixed cell, 5 runs (8 atoms, 864 k-points, spin-polarised): from 9 s (1 step) to 20 s (3 steps) on 16 vCPUs, summing to 68 s."]}}